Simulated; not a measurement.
{"subject": "Segregation of H as an interstitial to the coincidence interface of B20 CoSi(001) with Ti(0001)", "series": ["Guests as interstitials at the coincidence interface of B20 CoSi(001) with Ti(0001), in which the guest changes", "H as an interstitial at the interfaces of CoSi (B20), in which the other material or the faces that meet changes"], "method": "Plane-wave PAW r²SCAN, at a cutoff of 510 eV, with no spin–orbit coupling, zero-point energy or entropy. The periodic cell has 204 sites and one guest for every 1.15 nm² of the interface, 8.8 Å from its images. Its size is fixed, and its second interface, whose atoms are held, is 13.6 Å away across the CoSi. The learned potential PET-MAD proposed forms at the interface from 66 starts. r²SCAN relaxed 14 of those forms, mostly the likeliest to be lowest. The perfect crystal, in a cell of 128 sites, was searched likewise. Throughout, the perfect crystal included, the guest is an added atom. It may prefer another sort of site, which isn't compared here. A guest beside a vacancy wasn't tried, and a large one may lie lower there. Nor was it tried on the sites of the Ti or inside that, where it may lie lower. Relaxations ran to 0.015 eV/Å, looser than the program's default, on 3 k-points with a Gaussian smearing of 0.25 eV. Each energy is a single point on 22 k-points, at a smearing of 0.15 eV, with a search for lower electronic states, extrapolated to no smearing. In those the program solves a few k-points and interpolates to the rest, which isn't its default, and the search's trials take a coarser mesh. The other cells' meshes are about as dense. The other methods are such single points on r²SCAN's lowest structures, scaled to their own volume of CoSi: PBEsol (480 eV, lengths × 1.0007) and RPBE (480 eV, lengths × 1.0174). Neighbours are an element's atoms up to 1.25 times as far as its nearest. A Bader charge is left out where the program warned that the basins are ill-defined. A segregation energy is a form's energy less that of the guest's lowest form in the perfect crystal, so a negative one means that the interface binds it. Whether the guest would dissolve or precipitate isn't tested.", "known_errors": "In our tests on 6 cases at interfaces, twice the area moved the lowest segregation energy by 0.04 eV on average (8% of the mean size, and at most 0.11 eV), and the change in the work of separation by 0.07 eV on average (8% of the mean size, and at most 0.18 eV). Harder searches on other potentials found a form over 0.05 eV lower, in the bulk or at the interface, in none of 20 random cases, and on the faces in 4 of 20. None of those tests had a compound wire or SiO2. An added guest in a conducting compound has many forms. ", "lab_check": "Too few measurements could be compared to pass or fail our segregation energies at interfaces. Against the only one, a loosely measured enthalpy at Al's interface with Al₂O₃, r²SCAN bound the guest too weakly, by 57% of the measured size.", "clean_interface": {"method": "r²SCAN", "surface_cells_of_wire_and_partner": [6, 15], "angle_between_their_shortest_lattice_vectors_deg": 0.0, "wire_strain_percent": 0, "partner_principal_strains_percent": [3.4, -0.5], "wire_thickness_A": 13.6, "partner_thickness_A": 8.8, "wire_atoms_in_a_full_layer": 24, "wire_atoms_added_at_the_interface": 0, "wires_outer_layers": [{"atoms": 24, "spacing_from_the_partners_first_layer_A": 2.34}], "pairs_across_the_interface": {"Co-Ti": {"shortest_A": 2.24, "within_3.43_A": {"pairs_per_nm2": 28.6, "mean_A": 2.86}}, "Si-Ti": {"shortest_A": 2.48, "within_3.25_A": {"pairs_per_nm2": 24.3, "mean_A": 2.77}}}, "work_of_separation_J_m2": 3.89, "work_of_parting_one_layer_within_the_wire_J_m2": 3.43, "partner": "Every layer of it has distorted, by 0.4 to 0.59 Å.", "doubts": ["Some of these results are doubtful; see the notes after them."], "found_by": "learned potentials' searches over translations and the number of the wire's formula units, with the lowest forms relaxed in r²SCAN. The orientation and termination were chosen, and the interface was kept sharp.", "notes_on_the_results": {"doubts": ["It has an electronic state 0.20 eV a cell below the one in which it was relaxed."]}}, "doubts": ["Some of these results are doubtful; see the notes after them."], "in_the_perfect_crystal": [{"form": "interstitial", "r²SCAN": {"nearest_site_of_the_clean_cell_A": 1.65, "guest_to_neighbours_A": {"Co": [1.65, 1.65, 1.65], "Si": [2.07, 2.07, 2.07, 2.31]}, "guest_Voronoi_volume_A3": 6.2, "largest_move_of_the_host_A": 0.09, "guest_Bader_charge_e": -0.28, "guest_Hirshfeld_moment_muB": 0.0}, "PBEsol": {"guest_Hirshfeld_moment_muB": 0.0}, "RPBE": {"guest_Hirshfeld_moment_muB": 0.0}}, {"form": "interstitial", "r²SCAN": {"nearest_site_of_the_clean_cell_A": 1.39, "guest_to_neighbours_A": {"Co": [1.44], "Si": [1.76, 1.76, 1.76]}, "guest_Voronoi_volume_A3": 6.5, "largest_move_of_the_host_A": 0.14, "guest_Bader_charge_e": -0.65, "guest_Hirshfeld_moment_muB": 0.0, "above_the_lowest_eV": 1.13}}], "at_the_interface": [{"form": "interstitial, 1.5 Å from the plane, towards the Ti", "such_places_per_nm2": 0.87, "r²SCAN": {"nearest_site_of_the_clean_cell_A": 1.8, "guest_to_neighbours_A": {"Ti": [1.85, 1.89, 1.91, 1.92]}, "guest_Voronoi_volume_A3": 10.7, "largest_move_of_the_host_A": 0.12, "guest_Hirshfeld_moment_muB": 0.01, "segregation_energy_eV": -1.66}, "PBEsol": {"guest_Hirshfeld_moment_muB": 0.0}, "RPBE": {"guest_Hirshfeld_moment_muB": 0.0}}, {"form": "interstitial, 1.7 Å from the plane, towards the Ti", "such_places_per_nm2": 0.87, "r²SCAN": {"nearest_site_of_the_clean_cell_A": 1.86, "guest_to_neighbours_A": {"Ti": [1.92, 1.94, 1.97, 2.04, 2.18]}, "guest_Voronoi_volume_A3": 9.6, "largest_move_of_the_host_A": 0.06, "guest_Hirshfeld_moment_muB": 0.0, "segregation_energy_eV": -1.62}}, {"form": "interstitial, 1.6 Å from the plane, towards the Ti", "such_places_per_nm2": 0.87, "r²SCAN": {"nearest_site_of_the_clean_cell_A": 1.78, "guest_to_neighbours_A": {"Ti": [1.84, 1.86, 1.88, 1.92]}, "guest_Voronoi_volume_A3": 10.0, "largest_move_of_the_host_A": 0.09, "guest_Hirshfeld_moment_muB": 0.0, "segregation_energy_eV": -1.6}}, {"form": "interstitial, 1.7 Å from the plane, towards the Ti", "such_places_per_nm2": 0.87, "r²SCAN": {"nearest_site_of_the_clean_cell_A": 1.73, "guest_to_neighbours_A": {"Ti": [1.82, 1.83, 1.83, 1.89]}, "guest_Voronoi_volume_A3": 9.7, "largest_move_of_the_host_A": 0.15, "guest_Hirshfeld_moment_muB": 0.0, "segregation_energy_eV": -1.56}}, {"form": "interstitial, 1.9 Å from the plane, towards the Ti", "such_places_per_nm2": 0.87, "r²SCAN": {"nearest_site_of_the_clean_cell_A": 1.84, "guest_to_neighbours_A": {"Ti": [1.91, 1.92, 1.94, 2.08, 2.15]}, "guest_Voronoi_volume_A3": 9.2, "largest_move_of_the_host_A": 0.08, "guest_Hirshfeld_moment_muB": 0.0, "segregation_energy_eV": -1.55}}, {"form": "interstitial, 1.8 Å from the plane, towards the Ti", "such_places_per_nm2": 0.87, "r²SCAN": {"nearest_site_of_the_clean_cell_A": 2.02, "guest_to_neighbours_A": {"Ti": [2.02, 2.05, 2.06, 2.11, 2.13]}, "guest_Voronoi_volume_A3": 10.5, "largest_move_of_the_host_A": 0.06, "guest_Hirshfeld_moment_muB": 0.0, "segregation_energy_eV": -1.54}}], "lowest_form": {"segregation_energy_eV": {"r²SCAN": -1.66, "PBEsol": -1.48, "RPBE": -1.5}, "agreement": "The methods agree on the sign. In r²SCAN, PBEsol and RPBE the interface binds the guest. They span 0.18 eV, or 11% of the largest."}, "cohesion": {"method": "The cell is parted between its two materials by 13 Å of vacuum, with a dipole correction, and relaxed. The change in the work of separation is the guest's energy on the faces less that in its lowest form at the interface (Rice and Wang's measure), so a positive one strengthens it and a negative one embrittles it. This is ideal brittle parting, with no plasticity, and it matters only as far as the guest gathers there. r²SCAN relaxed 10 of the potential's forms on the faces. The two materials stay joined at the cell's second interface.", "lab_check": "This sort missed its lab check, of the sign of a guest's effect on adhesion. With the guest in the lowest form that counted on either face, r²SCAN (in some cases r²SCAN+rVV10) had the right sign in 12 of 13 cases where it lowers a measured adhesion, and in 6 of 11 where it raises one (3 of 11 before we found values on oxides' faces unsound, and stopped counting them). With the guest kept on the wire's face those were 9 of 13 and 9 of 11. Most of the measurements are loose, and a bare face can be far more reactive than a real one.", "doubts": ["Some of these results are doubtful; see the notes after them."], "with_the_guest_on_the_face_of_the_wire": {"form": "added, 1.1 Å beyond the outermost plane of the face of CoSi", "r²SCAN": {"guest_to_neighbours_A": {"Co": [1.66], "Si": [1.67]}, "largest_move_of_the_host_A": 0.09, "guest_Bader_charge_e": -0.57, "guest_Hirshfeld_moment_muB": 0.01, "change_in_work_function_eV": -0.04, "segregation_energy_eV": -1.29}, "PBEsol": {"guest_Hirshfeld_moment_muB": 0.01}, "RPBE": {"guest_Hirshfeld_moment_muB": 0.02}, "change_in_work_of_separation_eV_per_guest": {"r²SCAN": 0.38, "PBEsol": 0.51, "RPBE": 0.44}, "at_this_coverage": {"r²SCAN": {"J_m2": 0.05, "percent_of_the_clean_work": 1.4}}, "agreement": "The methods agree on the sign. In r²SCAN, PBEsol and RPBE it raises the work of this parting, which isn't the easiest. They span 0.13 eV, or 25% of the largest."}, "with_the_guest_on_the_face_of_the_other_material": {"form": "added, 1.0 Å beyond the outermost plane of the face of Ti", "r²SCAN": {"guest_to_neighbours_A": {"Ti": [1.95, 1.95, 1.95]}, "largest_move_of_the_host_A": 0.04, "guest_Hirshfeld_moment_muB": 0.06, "change_in_work_function_eV": 0.02, "segregation_energy_eV": -2.13}, "PBEsol": {"guest_Hirshfeld_moment_muB": 0.03}, "RPBE": {"guest_Hirshfeld_moment_muB": 0.05}, "change_in_work_of_separation_eV_per_guest": {"r²SCAN": -0.47, "PBEsol": -0.41, "RPBE": -0.47}, "at_this_coverage": {"r²SCAN": {"J_m2": -0.07, "percent_of_the_clean_work": -1.7}}, "agreement": "The methods agree on the sign. In r²SCAN, PBEsol and RPBE it lowers the work of separation of the interface. They span 0.06 eV, or 13% of the largest."}, "notes_on_the_results": {"doubts": ["In r²SCAN, PBEsol and RPBE, on the faces, the cell without the guest is magnetic, and the guest can change its moments.", "The clean CoSi parts more easily within itself, so this isn't where the joint would break, and its own atoms may also gain by staying on the other face."]}}, "structure": {"about": "The lowest form at the interface, relaxed in r²SCAN, in Å, from the guest outwards. The interface is normal to z.", "cell": [[8.764, 0.0, 0.0], [-4.382, 13.147, 0.0], [-0.557, 0.852, 22.426]], "atoms": "H 0.00 0.00 0.00; Ti -1.63 -0.87 -0.10; Ti 0.98 -1.43 -0.74; Ti -0.17 1.80 -0.63; Ti 0.12 0.13 1.91; Co -1.14 1.25 -2.57; Ti 2.71 -0.38 1.52; Ti 1.04 -2.59 1.69; Ti -1.70 2.28 1.61; Ti 2.77 1.80 -0.28; Ti 1.02 2.79 1.65; Si -2.16 -0.77 -2.52; Co 0.19 -0.80 -3.36; Ti -3.16 1.55 -0.82; Si 1.10 1.40 -3.16; Si 2.45 -0.70 -2.60; Ti -1.59 -2.99 1.60; Ti -3.41 0.13 1.63; Co -1.16 -2.83 -2.43; Ti -0.03 -4.02 -0.66; Ti -1.71 -1.01 3.68; Si 1.06 -2.94 -3.07; Co 3.41 1.34 -2.49; Ti 4.28 -1.07 -0.74; Ti 1.70 -1.10 4.01; Ti 2.82 -3.55 -0.18; Ti -0.08 2.04 4.10; Si -2.03 3.48 -2.38; Ti 1.16 4.50 -0.55; Ti -1.55 4.46 -0.06; Co 0.20 3.53 -3.22; Ti -3.15 -3.56 -0.68; Ti 2.61 1.54 3.75; Si 2.44 3.48 -2.46; Si -3.30 1.42 -3.41; Co 3.33 -2.93 -2.39; Co -1.99 0.08 -4.72; Ti -2.72 1.63 4.06; Si -1.12 -2.11 -4.68; Co 2.37 0.16 -4.70; Ti -0.05 -3.22 4.16; Si -1.11 2.26 -4.67; Ti 4.48 -2.48 1.90; Si 0.24 0.08 -5.50; Ti -4.34 2.75 1.96; Si -3.34 -2.90 -3.28; Ti 0.05 -5.19 2.02; Co 4.53 -0.79 -3.49; Ti 0.08 5.43 2.02; Ti -0.02 -0.12 5.84; Ti -1.79 4.19 3.79; Ti 2.66 -3.70 3.80; Si -1.98 -5.12 -2.41; Ti 4.40 -0.55 4.05; Co 1.10 -2.07 -5.54; Ti -2.70 -3.61 4.01; Ti -4.40 4.08 -0.72; Si 3.22 -2.12 -4.71; Ti 1.67 4.19 4.10; Co 1.11 2.33 -5.52; Co 0.18 -5.19 -3.23; Si 2.39 -5.11 -2.37; Si 3.25 2.28 -4.70; Co -1.11 5.68 -2.36; Co -4.20 3.53 -3.35; Ti 2.70 -5.62 1.64; Ti -1.60 -6.29 -0.16; Ti -3.38 5.33 1.76; Co -1.99 -4.25 -4.58; Ti 1.12 -6.50 -0.61; Co 2.37 -4.23 -4.53; Si 1.08 5.81 -3.02; Co -1.99 4.48 -4.55; Co -3.27 -2.08 -5.57; Co 2.37 4.52 -4.55; Co -3.26 2.33 -5.56; Ti -1.66 -2.23 6.30; Ti 2.86 -0.02 6.27; Si 0.24 -4.30 -5.41; Si -4.14 0.08 -5.57; Ti 1.49 2.56 6.33; Si 0.24 4.47 -5.38; Co -1.08 1.40 -6.83; Ti -2.74 0.30 6.49; Ti 1.57 -2.65 6.47; Si -1.95 -0.77 -6.90; Ti -1.55 2.85 6.46; Si -3.32 5.76 -3.13; Si 2.42 -0.76 -6.89; Ti 4.24 -6.14 -0.67; Co -1.08 -3.00 -6.81; Co 4.56 -5.16 -3.25; Ti -1.76 -6.31 3.89; Ti 5.44 -5.14 1.67; Ti 4.31 -2.50 5.84; Ti 1.72 -6.30 4.11; Co 3.30 1.41 -6.84; Ti -4.46 4.69 4.22; Ti -0.14 5.23 5.77; Co 0.19 -0.81 -7.75; Si 1.07 1.45 -7.67; Ti -4.48 2.53 5.99; Ti -5.98 4.91 1.71; Si -1.94 3.65 -6.82; Si -1.13 -6.50 -4.58; Ti -0.07 -5.36 6.00; Si 2.43 3.66 -6.82; Co 3.30 -3.00 -6.81; Si -4.14 4.48 -5.43; Si -0.36 1.07 8.10; Co 0.54 -1.16 8.08; Co -5.46 5.77 -2.34; Si 1.05 -2.94 -7.68; Si 4.61 -4.31 -5.43; Ti 4.39 -5.80 4.11; Co 0.19 3.60 -7.68; Ti -2.77 -4.80 6.42; Si -3.32 1.44 -7.69; Co 1.12 -6.44 -5.46; Si 3.25 -6.51 -4.57; Si -1.96 -5.13 -6.82; Ti 2.90 -5.21 6.45; Si -0.35 -3.52 8.12; Si 2.42 -5.12 -6.81; Ti -2.82 5.39 6.48; Co 0.51 3.34 8.23; Ti 2.40 5.54 6.54; Co -1.08 5.79 -6.74; Co -3.84 -1.27 8.07; Co 4.57 -0.81 -7.76; Si -1.68 -1.21 8.81; Co 1.84 1.03 8.94; Co -2.00 0.11 -9.02; Co 0.19 -5.17 -7.69; Si 2.72 -1.27 8.78; Co 2.38 0.11 -9.03; Si -1.12 2.26 -9.02; Si -1.13 -2.12 -9.08; Co -2.56 1.05 9.04; Co -4.20 3.60 -7.69; Si -4.69 1.07 8.19; Co -3.74 3.28 8.17; Si 1.06 5.84 -7.61; Si 4.02 -3.50 8.15; Si -1.66 3.17 9.08; Si 2.74 3.20 8.82; Si -0.52 5.36 8.21; Co 1.81 -3.42 9.04; Si 5.44 -2.95 -7.69; Si 3.25 2.26 -9.04; Si 3.25 -2.12 -9.08; Si 0.25 0.06 -9.89; Co -2.56 -3.42 8.97; Co 0.64 -5.62 8.20; Co 5.50 -6.44 -5.46; Co -2.00 -4.26 -8.99; Si -3.32 5.84 -7.61; Co 1.11 2.31 -9.89; Co -2.00 4.52 -8.94; Co 2.38 -4.26 -8.99; Co 1.11 -2.07 -9.96; Co -0.36 0.08 10.26; Co 2.38 4.52 -8.95; Co 4.57 -5.17 -7.69; Co -5.47 5.80 -6.75; Si 0.50 -2.08 10.31; Si -1.65 -5.67 8.82; Si 0.53 2.32 10.36; Co -3.27 2.30 -9.88; Co -3.27 -2.08 -9.95; Si -4.15 0.06 -9.90; Co 1.85 5.38 9.13; Si 0.23 -4.30 -9.86; Si 0.25 4.47 -9.79; Si -4.65 5.38 8.35; Co -2.58 5.38 9.24; Co 4.01 0.05 10.27; Si 2.71 -5.67 9.08; Co 4.88 -5.74 8.22; Si -1.13 -6.49 -9.00; Co -0.38 -4.35 10.30; Si 1.87 0.09 11.10; Co -1.06 1.39 -11.17; Si -3.88 2.30 10.39; Co -0.35 4.48 10.42; Si -2.50 0.09 11.14; Co -1.63 -2.14 11.19; Si -4.15 4.46 -9.81; Si 3.25 -6.48 -8.99; Si 4.90 -2.09 10.31; Si 4.62 -4.30 -9.86; Co 2.76 -2.14 11.20; Co 3.30 1.39 -11.19; Co 1.11 -6.43 -9.86; Si -1.94 3.63 -11.14; Co 4.05 -4.33 10.35; Si 2.44 3.62 -11.20; Si 1.87 -4.27 11.20; Si -2.50 -4.28 11.16; Co -4.76 4.41 10.41; Si 0.52 6.67 10.46; Co -1.07 5.79 -11.10; Co 5.50 -6.43 -9.86; Si -3.90 6.69 10.47; Co -5.46 5.79 -11.13"}, "notes_on_the_results": {"doubts": ["r²SCAN gives CoSi moments here that are probably that functional's error, and which have moved its values at such interfaces by up to about 30%. So the other methods are the better guide.", "In r²SCAN, at the interface, the cell without the guest is magnetic, which may be an artefact."]}, "run_times": ["relaxations with the learned potential PET-MAD, which propose the guest's sites, 4 runs (128 to 204 atoms): 167 to 917 s each on 16 vCPUs (AMD EPYC, Intel Xeon).", "r²SCAN relaxation, 4 runs (128 to 129 atoms): 131 to 432 s each on 8 vCPUs (AMD EPYC, Intel Xeon).", "r²SCAN single point, with a search for lower electronic states, in the DFT code, 9 runs (128 to 205 atoms): 32 to 570 s each on one H200.", "r²SCAN single point, with a search for lower electronic states, in the DFT code, 2 runs (129 atoms): 524 to 620 s each on 16 vCPUs (AMD EPYC).", "PBEsol stresses of the perfect crystal, for its lattice, in the DFT code (8 atoms): 11 s on 16 vCPUs (AMD EPYC).", "PBEsol single point, with a search for lower electronic states, in the DFT code (129 atoms): 245 s on 16 vCPUs (Intel Xeon).", "PBEsol single point, with a search for lower electronic states, in the DFT code, 3 runs (128 to 205 atoms): 21 to 27 s each on one H200.", "RPBE stresses of the perfect crystal, for its lattice, in the DFT code (8 atoms): 11 s on 16 vCPUs (AMD EPYC).", "RPBE single point, with a search for lower electronic states, in the DFT code (129 atoms): 238 s on 16 vCPUs (AMD EPYC).", "RPBE single point, with a search for lower electronic states, in the DFT code, 4 runs (128 to 205 atoms): 24 to 68 s each on one H100.", "r²SCAN relaxation, 15 runs (204 to 205 atoms): 219 to 517 s each on 16 vCPUs (AMD EPYC, Intel Xeon).", "r²SCAN relaxation, 9 runs (204 to 205 atoms): 14 to 54 s each on one H200.", "r²SCAN single point, with a search for lower electronic states, in the DFT code, in which at least one calculation stopped for want of memory (204 atoms): 12,739 s on 16 vCPUs (Intel Xeon).", "RPBE single point, with a search for lower electronic states, in the DFT code, 2 runs (204 to 205 atoms): 32 to 55 s each on one H200.", "r²SCAN relaxation, in which at least one calculation stopped for want of memory, 4 runs: 1,744 to 1,939 s each on 16 vCPUs (Intel Xeon, Intel Xeon 6975P-C).", "r²SCAN relaxation, 3 runs (205 atoms): 900 to 926 s each on 32 vCPUs (AMD EPYC).", "r²SCAN relaxation (204 atoms): 42 s on one H100.", "r²SCAN single point, with a search for lower electronic states, in the DFT code, 3 runs (205 atoms): 132 to 143 s each on one H100.", "PBEsol single point, with a search for lower electronic states, in the DFT code, in which at least one calculation stopped for want of memory, 3 runs: 436 to 640 s each on 32 vCPUs (AMD EPYC, Intel Xeon).", "PBEsol single point, with a search for lower electronic states, in the DFT code, 3 runs (204 to 205 atoms): 68 to 70 s each on one H100.", "RPBE single point, with a search for lower electronic states, in the DFT code, in which at least one calculation stopped for want of memory, 3 runs: 396 to 1,290 s each on 32 vCPUs (Intel Xeon)."]}